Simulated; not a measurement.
{"formula": "Ag2In2SiSe6", "space_group": "Cc", "property": "surface energy and band edges", "of": {"face": "(1 1 -1)", "terminations": ["AgSe, with InSe at 0.15 Å beneath it as cut", "AgInSe4, with 2 Se at 0.21 Å beneath it as cut"]}, "method": {"name": "r²SCAN+rVV10 on a slab", "program": "dft"}, "notes": ["The slab's two sides differ, so its energy and stress are their means, and any pair of numbers is in the order of the terminations.", "The slab is bare and stoichiometric. A learned potential (PET-OMat) chose its cut.", "The remaining notes are on the crystal's structure and ground state.", "r²SCAN+rVV10 puts Cu's and Ag's filled d levels too high, so such a compound's gap is typically 0.6 to 1.1 eV too narrow, and can close."], "caution": "Some of these results are doubtful; see the notes after them.", "values": {"mean_surface_energy_J_per_m2": null, "ionisation_energy_eV": null, "electron_affinity_eV": null}, "structure": {"cell": {"a": 12.702, "b": 7.45, "c": 12.642, "beta": 109.45}, "sites": [["Ag", "4a", 0, 0.0918, 0], ["Ag", "4a", 0.2013, 0.2931, 0.6633], ["In", "4a", 0.0198, 0.4047, 0.3087], ["In", "4a", 0.3376, 0.0598, 0.0079], ["Si", "4a", 0.2723, 0.2356, 0.25], ["Se", "4a", 0.0107, 0.2617, 0.494], ["Se", "4a", 0.1962, 0.0058, 0.8043], ["Se", "4a", 0.1976, 0.2674, 0.0619], ["Se", "4a", 0.2285, 0.4796, 0.335], ["Se", "4a", 0.392, 0.2391, 0.6214], ["Se", "4a", 0.4598, 0.2466, 0.2946]], "relaxed_in": "r²SCAN+rVV10", "starting_structure": "a calculated one from the Materials Project", "slab": {"atoms": 66, "thickness_A": 18.1, "surface_cell": {"a": 7.36, "b": 12.67, "gamma": 89.8}}}, "ground_state": {"method": "r²SCAN+rVV10", "program": "dft", "energy_above_hull_meV_per_atom": 0, "magnetic_order": "none"}, "notes_on_the_results": {"notes": ["As cut, the slab has an electric field inside, from a polar cut or from charge that passes between its sides, and it wasn't relaxed. Another termination of this face needn't have one. Such a field tilts a slab's levels, and makes its energy depend on its thickness. So its figures are unreliable, and none is given as a value.", "The cut breaks 3.2 Ag–Se (2.64 to 2.80 Å) and 3.2 In–Se (2.61 to 2.65 Å) bonds per nm², besides 1.1 Ag–Se (3.51 Å) contacts, for the two new faces together."], "on_the_method": {"known_error": "None applies, since it gives no value."}}, "run_times": {"this_property": ["The learned potential PET-OMat, first guess at the structure, which DFT may not use (22 atoms): 9 s on 4 vCPUs (AMD EPYC).", "The learned potential PET-OMat, screening and relaxations of candidate slabs, 5 runs (at most 128 atoms): from 68 s (1 face) to 6.0 min (14 faces) on 16 vCPUs, summing to 13 min.", "r²SCAN+rVV10 single point, 35 runs: from 17 s (22 atoms, 48 k-points) to 15 min (132 atoms, 20 k-points, cell with vacuum) on 16 vCPUs, summing to 1.7 h.", "r²SCAN+rVV10 relaxation in a fixed cell, 3 runs (44 atoms, 6 k-points, cell with vacuum): from 65 s (7 steps) to 91 s (9 steps) on 16 vCPUs (AMD EPYC), summing to 3.7 min.", "r²SCAN+rVV10 single point with band energies, 2 runs (22 atoms, bands at 1 k-point): 14 s (32 k-points) and 14 s (30 k-points) on 16 vCPUs (AMD EPYC).", "HSE06 single point (22 atoms, 30 k-points): 42 s on 32 vCPUs (AMD EPYC).", "Together these used 33 vCPU-hours.", "These runs were for 9 cuts of its faces together."]}}